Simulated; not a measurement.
{"material": "amorphous Si₀.₈Hf₀.₂O₂ on monolayer WSe₂", "family": "amorphous insulators on monolayer channels", "design": {"channel": "WSe2", "host": "Si", "guest": "Hf", "share": 0.2, "nitrogen": 0}, "what": "band alignment of amorphous Si₀.₈Hf₀.₂O₂ and monolayer WSe₂, as the mean of 16 stacks", "method": "A stack is periodic, with one perfect trigonal prismatic sheet of 12 formula units between the two faces of a film of the insulator. The film was melted and quenched alone by the learned potential PET-MAD, with every mass set to 25 u, and four hydrogens on each face, which extra anions balance (two H₂O in an oxide). Restraints kept it within 21 Å, the anions apart, and each hydrogen on an anion near its face. That potential, with D3's dispersion, laid the sheet on the film and set the stack's height. Then r²SCAN+rVV10 relaxed its atoms for up to about eight steps at Γ, and r²SCAN at one other k-point lined up the sheet and the film's middle by the potentials at their atoms. The insulator's edges are medians over 6 cells of the glass alone, which PET-MAD quenched and r²SCAN relaxed. They are from PBE0 with 1/ε∞ of exact exchange, in one snapshot of PET-MAD's zero-point and 300 K vibrations. The sheet is cut from the 2H crystal, as r²SCAN+rVV10 relaxes that. Its edges are the free sheet's in HSE06, each moved as spin–orbit coupling moves r²SCAN's. The code is our DFT code, but for the crystal, the spin–orbit shifts and the glass's ε∞, which are VASP's. The optical permittivity is from r²SCAN in VASP.", "check_against_measurements": {"summary": "This method failed its check, against 20 barriers for holes by photoemission on MoS₂ and WS₂ of one or more layers. A change of insulator was 1.31 eV off (root mean square), where 0.5 was allowed and predicting no change gives 1.28. The values were 1.0 eV off, and the worst, one each of TiO₂ and ZnO, 2.5 eV. Three changes of channel on silica were 0.95 eV off, against 0.57. Six conduction edges by internal photoemission were from 0.4 eV too low to 1.4 eV too high. These figures are from before hydrogen was tethered to the anions in the melt. The channel's gap, which the barrier for electrons subtracts, is unchecked, as are the density, the permittivity and the bonds.", "properties": {}}, "caveats": ["The barriers rest on the dipoles of the film's faces, which the potential and the assumed amount of hydrogen set, and the standard errors leave that out. The potential feels no long-range field, and nothing keeps a film unpolarised. So a stack's barriers are for the film's middle, between faces whose own can differ by 2 eV. An insulator that is grown on a sheet may meet it quite differently, and its screening of the sheet's gap isn't included.", "A stack has a gap if r²SCAN gives it over 0.3 eV at its one k-point. The others are averaged in, and the mean is unsound if they are the majority.", "By our own rule, a cell is partly crystallised if its cations' strongest Bragg peak is over half a perfect crystal's. Glassy ones have 0.15 to 0.4 of it, and some lie between.", "The hybrid's gaps of these glasses can miss those of real films by about 2 eV either way. Silica's is 9.9 eV against a measured 8.9 (Afanas'ev and Stesmans, 2000).", "The quick quench leaves defects in some films, such as molecules of water, or silicon with under four anions."], "against_photoemission": "This very pair wasn't compared. In the check's SiO₂ on multilayer WSe₂, the insulator's conduction edge over the channel's valence edge is 0.41 eV below one group's measured value. This design may miss by another amount.", "percent_of_stacks_with_a_gap": 93.75, "channel_gap_ev": 1.763, "values": {"electron_barrier_ev": 2.256, "hole_barrier_ev": 4.937, "insulator_gap_ev": 8.956, "density_g_cm3": 3.265, "optical_permittivity": 2.344}, "standard_errors_of_sampling": {"electron_barrier_ev": 0.24, "hole_barrier_ev": 0.129, "insulator_gap_ev": 0.178, "density_g_cm3": 0.031, "optical_permittivity": 0.02}, "standard_deviation_between_stacks_ev": 0.485, "with_the_glass_edges_from": {"r2scan": {"electron_barrier_ev": 1.28, "hole_barrier_ev": 2.721}, "hse06": {"electron_barrier_ev": 1.543, "hole_barrier_ev": 3.543}, "dielectric_dependent_pbe0_at_rest": {"electron_barrier_ev": 2.354, "hole_barrier_ev": 5.127}}, "partly_crystallised_but_counted_with_the_rest": {"stacks": "0 of 16", "cells_of_the_glass": "0 of 6"}, "estimate_for_four_sheets": {"how": "No such stack was calculated. Four free sheets' edges are placed by the potentials at their outermost sheet's atoms, in the monolayer's line-up. They are from a 6×6 k-mesh, which can widen the gap by about 0.1 eV.", "electron_barrier_ev": 2.372, "hole_barrier_ev": 4.994, "channel_gap_ev": 1.59}, "definitions": "The barrier for holes is the channel's valence edge less the insulator's, and that for electrons is the insulator's conduction edge less the channel's. By our own rule, the glass's valence edge passes over one filled level for every 20 anions, which in oxides usually puts it 0.2 to 0.7 eV under the highest, and with nitrogen can put it further. Its conduction edge passes over up to as many empty levels that are spread over fewer than ten atoms.", "run_times": ["r²SCAN and HSE06 on the channel in our DFT code, 2 runs (3 to 12 atoms): 24 to 45 s each on 16 vCPUs (AMD EPYC, Intel Xeon).", "melt, quench and vibrations of the glass with PET-MAD, 6 runs (105 atoms): 878 to 936 s each on 4 vCPUs (Intel Xeon).", "r²SCAN relaxation of the glass in our DFT code, 6 runs (105 atoms): 92 to 231 s each on 16 vCPUs (AMD EPYC, Intel Xeon).", "levels of the glass in our DFT code, once with HSE06 and twice with dielectric-dependent PBE0, 6 runs (105 atoms): 227 to 608 s each on 16 vCPUs (AMD EPYC, Intel Xeon).", "melt and quench of the film with PET-MAD, 16 runs (147 atoms): 2,229 to 2,864 s each on 4 vCPUs (AMD EPYC).", "relaxation of the sheet on the film with PET-MAD and D3, 16 runs (183 atoms): 374 to 1,262 s each on 4 vCPUs (AMD EPYC).", "r²SCAN+rVV10 relaxation of the stack in our DFT code, 16 runs (183 atoms): 107 to 355 s each on 16 vCPUs (AMD EPYC, Intel Xeon)."]}